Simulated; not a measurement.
{"material": "amorphous SiO₂/largely crystalline HfO₂ with an oxide layer of Yb", "family": "dipole layers between amorphous silica and largely crystalline hafnia", "design": {"dopant": "Yb", "codopant": null, "share": 50}, "added_cations_1e14_per_cm2": {"Yb": 7.26}, "method": "Learned potentials made this structure. NEP89 quenched the two films, and PET-MAD relaxed them, and then, with every mass set to 25 u, melted the middle of the stack at 5000 K, held it at 3200 K for 4.5 ps, cooled it to 1400 K in 9 ps and then to 100 K, and relaxed it. r²SCAN in VASP at 420 eV (PAW, Γ point, dipole correction) then relaxed it for up to 12 steps, towards 0.12 eV/Å. Atoms tagged 0 stayed where the potentials put them, and those tagged 2 moved as one body. A threshold shift is the vacuum step of a blank, which is the same stack with a layer of HfO₂, less this stack's. The learned potential is poor for open 4f shells, so it melted Lu in place of Yb, and only the DFT relaxation tells the two apart. There Yb is trivalent, with its 4f electrons held in the core, so their levels are left out of the gap. Our DFT code has no PAW file of Eu, Gd or Yb with 4f in the core, so VASP calculated these cells. The undoped ones are our DFT code's.", "check_against_measurements": "This method missed its check: for six elements, differences between mean shifts were 0.32 V off, where 0.25 was allowed and predicting no change gives 0.44. That supports a large change's direction, and not its size. The other quantities are unchecked. No measured shift was compared for Yb.", "limits": "There is no silicon channel, gate metal or fixed charge, and the layer was put at the interface by hand. The potentials have no explicit long-range electrostatics. PET-MAD's energies favour large dipoles more than r²SCAN's do, so it probably exaggerates differences between layers. The slab's free faces can set its gap. The melt's height is fixed by an assumed volume for each oxide, which the added thickness mostly repeats.", "note": "This is one small glass. Its step scatters from glass to glass by 0.6 to 1.2 V, depending on the layer, so only the mean of many is a prediction. A state's shares are of its weight inside VASP's PAW spheres, and another division would give other shares.", "zero_of_the_shifts": "The blank only adds HfO₂ to HfO₂, which should shift nothing, yet its vacuum step lies 0.26 ± 0.05 V from that of the stack with no layer, for an unknown cause. So the zero of these shifts is unsure by about that much, and those from the blank were mostly more negative than the measured ones.", "threshold_shift_of_all_cells_V": {"mean": -0.272, "standard_error": 0.088, "cells": 127, "mean_from_the_stack_with_no_layer": -0.004}, "r2SCAN": {"vacuum_step_hafnia_less_silica_eV": -1.526, "slab_gap_eV": 4.351, "highest_filled_state_shares": {"Si": 0.0, "O": 0.92, "Hf": 0.03, "Yb": 0.05}, "lowest_empty_state_shares": {"Si": 0.0, "O": 0.14, "Hf": 0.86, "Yb": 0.0}, "threshold_shift_V": -0.391, "largest_force_left_eV_per_angstrom": 0.08, "dopants": {"Yb": {"effective_coordination_number": 5.3, "oxygen_bond_angstrom": 2.206, "share_of_its_oxygens_on_Si": 0.45, "share_of_its_oxygens_on_Hf": 0.55}}, "Si_O_Si_bridges": 40, "oxygens_on_one_Si": 16, "O_O_bonds": 0}, "structure_from_the_learned_potentials": {"cell_angstrom": [10.5, 10.5, 29.0], "elements": "Si Si O O Si O Si O O O O O Si O O O Si O O O O Si O O Si O O O O O Si O O O O O O Si O O Si O O O Si O O O O O O Si O Si O O O Si O Si Si O Si Si Si Si Si O Si O Si O O O O Hf O Hf O O Hf O O Hf Hf Hf O Hf Hf O Hf O O O O O O O O Hf Hf O O O Hf Hf O Hf O O O O O Hf O O Hf Hf O O O Hf O O O O O Hf O O O Hf Hf O O O O Hf Hf Hf O O O O O O Yb Yb Yb O O Yb Yb O Yb O O O O O Yb O Yb O", "tags": "11101100101010010100111100111001100011101110011100100000011110100000011022212222111112112111122221212221221222112112221111211121112221221121212111111111111111111111", "positions_angstrom": [[0.582, 9.27, 11.48], [0.456, 0.507, 14.215], [8.148, 5.236, 11.673], [8.092, 8.083, 7.932], [0.264, 3.039, 9.247], [3.006, 6.618, 13.652], [3.524, 4.917, 7.957], [3.116, 3.634, 7.013], [1.926, 9.234, 10.536], [4.098, 6.416, 5.466], [4.38, 3.097, 11.792], [0.769, 2.7, 6.036], [3.745, 1.569, 12.394], [2.774, 8.664, 6.435], [2.64, 6.227, 7.598], [7.832, 1.311, 9.72], [5.498, 5.743, 6.098], [0.491, 4.451, 9.964], [1.29, 6.825, 5.51], [4.812, 10.078, 6.03], [4.529, 8.906, 10.498], [4.606, 6.947, 13.961], [6.73, 9.723, 11.571], [3.36, 0.807, 10.996], [6.309, 0.128, 6.224], [5.06, 5.32, 7.604], [0.449, 7.812, 12.275], [5.278, 7.88, 12.81], [3.624, 4.378, 9.507], [6.863, 2.955, 7.667], [2.055, 2.389, 6.993], [5.285, 2.192, 9.527], [4.586, 0.558, 13.312], [10.346, 6.828, 7.851], [1.585, 2.335, 8.551], [8.13, 5.674, 8.945], [9.955, 9.912, 10.44], [7.326, 0.29, 12.643], [7.239, 10.049, 14.107], [6.619, 6.899, 6.042], [9.169, 0.842, 10.566], [8.768, 0.762, 12.135], [0.383, 3.976, 15.99], [3.594, 10.123, 8.465], [2.75, 7.057, 6.205], [6.085, 4.547, 10.431], [6.54, 7.164, 10.61], [0.712, 4.861, 13.538], [6.418, 1.572, 5.464], [9.166, 7.465, 5.61], [0.327, 2.159, 14.188], [3.431, 10.082, 6.858], [10.021, 4.987, 6.099], [7.791, 7.989, 6.324], [2.642, 0.963, 6.494], [6.151, 4.342, 5.49], [6.517, 0.387, 7.809], [5.783, 8.399, 11.375], [9.514, 7.333, 10.243], [3.335, 9.921, 10.095], [4.818, 3.563, 10.264], [9.66, 3.036, 8.02], [7.246, 5.699, 10.379], [9.029, 7.041, 8.771], [10.364, 6.546, 6.24], [6.956, 3.012, 6.034], [6.589, 1.735, 8.694], [8.534, 3.008, 5.637], [9.867, 3.431, 6.445], [10.242, 2.018, 10.385], [10.364, 3.71, 14.46], [7.341, 9.453, 5.771], [5.798, 7.412, 23.529], [8.19, 9.161, 21.522], [2.99, 0.411, 23.477], [10.458, 3.777, 17.926], [5.469, 2.162, 21.718], [9.607, 0.408, 22.008], [5.797, 0.412, 23.53], [2.941, 9.163, 21.52], [8.211, 5.811, 19.341], [1.783, 0.128, 15.091], [9.003, 3.88, 19.746], [2.76, 2.264, 19.403], [8.308, 9.309, 15.861], [6.942, 9.161, 23.107], [1.736, 7.341, 19.138], [7.971, 1.968, 19.407], [4.356, 7.412, 22.003], [1.38, 2.034, 17.701], [2.827, 9.158, 19.385], [9.35, 0.34, 19.886], [6.697, 5.489, 18.037], [5.469, 5.661, 21.717], [2.94, 2.163, 21.52], [0.548, 0.408, 23.533], [2.94, 5.665, 21.521], [3.946, 2.27, 17.779], [8.238, 3.913, 23.482], [5.888, 1.06, 14.868], [1.694, 5.659, 23.108], [5.797, 3.913, 23.531], [0.218, 9.16, 21.72], [1.709, 7.475, 16.016], [6.943, 5.661, 23.108], [1.693, 2.159, 23.108], [9.695, 0.016, 15.095], [6.942, 2.161, 23.108], [0.548, 3.91, 23.536], [2.989, 3.912, 23.476], [4.109, 5.818, 17.821], [4.174, 7.425, 19.885], [8.19, 2.163, 21.523], [5.556, 7.275, 18.192], [1.645, 9.533, 17.719], [2.99, 7.412, 23.479], [9.606, 7.409, 22.008], [4.357, 3.913, 22.003], [3.995, 3.904, 19.925], [7.175, 8.351, 17.46], [9.704, 5.656, 17.924], [2.917, 5.694, 19.41], [0.218, 5.66, 21.721], [1.535, 4.134, 19.136], [6.731, 1.792, 13.002], [9.393, 7.485, 19.796], [0.217, 2.16, 21.723], [5.34, 0.68, 17.994], [6.401, 2.505, 18.348], [9.431, 9.432, 17.71], [0.55, 7.409, 23.532], [1.694, 9.158, 23.107], [9.606, 3.909, 22.009], [6.839, 0.18, 19.354], [8.239, 7.412, 23.482], [8.239, 0.41, 23.48], [4.112, 0.508, 19.764], [8.05, 9.037, 19.318], [4.357, 0.413, 22.005], [0.248, 0.44, 18.32], [5.468, 9.162, 21.717], [6.824, 0.323, 16.541], [8.19, 5.664, 21.523], [1.588, 0.465, 19.793], [8.814, 3.984, 14.242], [6.052, 3.006, 15.269], [2.622, 2.035, 15.85], [3.25, 4.434, 13.69], [0.76, 6.997, 14.268], [5.284, 5.424, 13.784], [9.352, 2.036, 17.935], [10.219, 5.759, 11.368], [0.232, 7.592, 17.519], [4.285, 0.57, 16.047], [6.95, 3.93, 13.424], [6.828, 7.422, 19.765], [9.499, 7.726, 15.482], [2.775, 2.32, 13.455], [0.715, 10.322, 12.752], [3.462, 3.952, 15.653], [5.202, 3.998, 17.112], [4.349, 9.107, 17.926], [3.131, 9.078, 16.004], [4.735, 7.709, 15.384]]}, "structure_after_r2SCAN": {"cell_angstrom": [10.5, 10.5, 29.0], "elements": "Si Si O O Si O Si O O O O O Si O O O Si O O O O Si O O Si O O O O O Si O O O O O O Si O O Si O O O Si O O O O O O Si O Si O O O Si O Si Si O Si Si Si Si Si O Si O Si O O O O Hf O Hf O O Hf O O Hf Hf Hf O Hf Hf O Hf O O O O O O O O Hf Hf O O O Hf Hf O Hf O O O O O Hf O O Hf Hf O O O Hf O O O O O Hf O O O Hf Hf O O O O Hf Hf Hf O O O O O O Yb Yb Yb O O Yb Yb O Yb O O O O O Yb O Yb O", "tags": "11101100101010010100111100111001100011101110011100100000011110100000011022212222111112112111122221212221221222112112221111211121112221221121212111111111111111111111", "positions_angstrom": [[0.511, 9.252, 11.321], [0.387, 0.546, 13.974], [8.109, 5.308, 11.622], [8.092, 8.083, 7.932], [0.272, 3.048, 9.232], [2.99, 6.693, 13.513], [3.524, 4.917, 7.957], [3.116, 3.634, 7.013], [1.853, 9.17, 10.394], [4.098, 6.416, 5.466], [4.356, 3.087, 11.712], [0.769, 2.7, 6.036], [3.66, 1.56, 12.238], [2.774, 8.664, 6.435], [2.64, 6.227, 7.598], [7.826, 1.371, 9.714], [5.498, 5.743, 6.098], [0.52, 4.478, 9.9], [1.29, 6.825, 5.51], [4.812, 10.078, 6.03], [4.412, 8.852, 10.499], [4.593, 6.95, 13.856], [6.695, 9.712, 11.354], [3.237, 0.812, 10.861], [6.309, 0.128, 6.224], [5.06, 5.32, 7.604], [0.406, 7.838, 12.194], [5.32, 7.936, 12.782], [3.617, 4.403, 9.509], [6.863, 2.955, 7.667], [2.055, 2.389, 6.993], [5.25, 2.179, 9.474], [4.529, 0.538, 13.105], [10.346, 6.828, 7.851], [1.585, 2.335, 8.551], [8.13, 5.674, 8.945], [9.925, 9.934, 10.251], [7.274, 0.28, 12.427], [7.136, 10.041, 13.882], [6.619, 6.899, 6.042], [9.181, 0.862, 10.495], [8.77, 0.687, 12.051], [0.259, 4.201, 15.678], [3.594, 10.123, 8.465], [2.75, 7.057, 6.205], [6.101, 4.497, 10.436], [6.432, 7.141, 10.515], [0.686, 4.862, 13.237], [6.418, 1.572, 5.464], [9.166, 7.465, 5.61], [0.3, 2.207, 14.023], [3.431, 10.082, 6.858], [10.021, 4.987, 6.099], [7.791, 7.989, 6.324], [2.642, 0.963, 6.494], [6.151, 4.342, 5.49], [6.517, 0.387, 7.809], [5.727, 8.396, 11.292], [9.485, 7.382, 10.233], [3.26, 9.886, 10.044], [4.813, 3.552, 10.205], [9.66, 3.036, 8.02], [7.201, 5.716, 10.33], [9.029, 7.041, 8.771], [10.364, 6.546, 6.24], [6.956, 3.012, 6.034], [6.589, 1.735, 8.694], [8.534, 3.008, 5.637], [9.867, 3.431, 6.445], [10.241, 2.059, 10.392], [10.303, 3.755, 14.182], [7.341, 9.453, 5.771], [5.636, 7.543, 23.1], [8.029, 9.292, 21.092], [2.829, 0.542, 23.047], [10.302, 3.909, 17.585], [5.308, 2.293, 21.289], [9.446, 0.539, 21.578], [5.636, 0.543, 23.1], [2.779, 9.294, 21.09], [8.036, 5.944, 18.921], [1.722, 0.162, 14.826], [8.841, 4.005, 19.335], [2.598, 2.409, 19.005], [8.219, 9.353, 15.558], [6.78, 9.292, 22.677], [1.594, 7.473, 18.821], [7.839, 2.084, 18.997], [4.194, 7.543, 21.573], [1.222, 2.179, 17.327], [2.694, 9.277, 19.004], [9.212, 0.486, 19.482], [6.554, 5.595, 17.604], [5.308, 5.792, 21.288], [2.778, 2.294, 21.091], [0.387, 0.539, 23.103], [2.778, 5.796, 21.091], [3.8, 2.371, 17.42], [8.077, 4.044, 23.052], [5.831, 1.106, 14.618], [1.532, 5.79, 22.678], [5.636, 4.044, 23.102], [0.057, 9.291, 21.29], [1.637, 7.553, 15.826], [6.781, 5.792, 22.678], [1.532, 2.29, 22.678], [9.62, 0.083, 14.848], [6.781, 2.292, 22.678], [0.386, 4.041, 23.106], [2.827, 4.043, 23.046], [3.961, 5.904, 17.437], [4.034, 7.529, 19.468], [8.028, 2.294, 21.094], [5.393, 7.368, 17.713], [1.522, 9.657, 17.37], [2.828, 7.543, 23.049], [9.444, 7.54, 21.578], [4.195, 4.044, 21.574], [3.849, 4.036, 19.513], [7.077, 8.423, 17.066], [9.55, 5.781, 17.569], [2.776, 5.824, 19.012], [0.056, 5.791, 21.291], [1.391, 4.266, 18.76], [6.686, 1.786, 12.739], [9.232, 7.614, 19.387], [0.056, 2.291, 21.293], [5.204, 0.802, 17.672], [6.25, 2.619, 17.99], [9.3, 9.544, 17.382], [0.388, 7.54, 23.103], [1.533, 9.289, 22.677], [9.444, 4.04, 21.579], [6.706, 0.302, 18.995], [8.078, 7.543, 23.052], [8.078, 0.541, 23.05], [3.962, 0.627, 19.385], [7.875, 9.152, 18.929], [4.196, 0.544, 21.575], [0.111, 0.574, 17.934], [5.307, 9.293, 21.287], [6.744, 0.412, 16.27], [8.028, 5.795, 21.093], [1.439, 0.616, 19.402], [8.755, 3.956, 13.919], [5.952, 3.051, 14.968], [2.529, 2.098, 15.54], [3.176, 4.481, 13.369], [0.702, 6.978, 14.133], [5.228, 5.438, 13.597], [9.215, 2.167, 17.537], [10.191, 5.751, 11.294], [0.083, 7.719, 17.267], [4.208, 0.646, 15.748], [6.864, 3.942, 13.151], [6.664, 7.536, 19.32], [9.435, 7.794, 15.211], [2.679, 2.34, 13.25], [0.674, 10.376, 12.52], [3.334, 4.028, 15.323], [5.066, 4.097, 16.759], [4.225, 9.225, 17.583], [3.035, 9.147, 15.709], [4.731, 7.649, 15.328]]}, "run_times": ["melt and quench of 2 cells with the learned potential PET-MAD, 64 runs (164 atoms): 2,050 to 5,884 s each on 4 vCPUs (AMD EPYC, Intel Xeon).", "r²SCAN relaxation in VASP, 128 runs (164 atoms): 921 to 14,231 s each on 16 vCPUs (AMD EPYC, Intel Xeon).", "HSE06 single point in VASP, 4 runs (164 atoms): 1,206 to 1,840 s each on 16 vCPUs (AMD EPYC)."]}